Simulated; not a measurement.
{"title": "HCl breaking the last Si–O back bond of (*O)SiCl₃, with H₂O as the proton's relay, on α-cristobalite SiO₂(101) with 4.9 single silanols per nm² (after 2 HCl)", "sort": "cleavage of the last back bond", "process": "chemical etching, by neutral molecules or atoms in a vacuum, with no ions, light or solvent", "equation": "(*O)SiCl₃ + HCl(g) + H₂O(g) → *OH + H₂O(g) + SiCl₄(g)", "notation": "A star marks an atom that is bound to the rest of the solid, a dot a dangling bond, and (g) one molecule or atom in the gas.", "surface": "α-cristobalite SiO₂(101) with 4.9 single silanols per nm². On the reacting Si atom, Cl took the place of OH. The surface had already been through (*O)₃SiCl + HCl(g) → (*O)₂SiCl₂ + *OH. Then came (*O)₂SiCl₂ + HCl(g) → (*O)SiCl₃ + *OH. Each earlier step gave the lowest such product that a search found, whatever its barrier.", "molecules": ["HCl, hydrogen chloride", "H₂O, water"], "series": [{"series": "A molecule breaks one of a surface atom's bonds (the etchant: HCl; the surface: α-cristobalite SiO₂(101) with 4.9 single silanols per nm²; the site: 1; the bond: to *O (a back bond); the atom's end groups: Cl₃; the atom's bonds to the solid: 1; the earlier steps: 2 × HCl)", "what_changes": "the proton's relay", "here": "H₂O"}, {"series": "A molecule breaks one of a surface atom's bonds (the etchant: HCl; the proton's relay: H₂O; the atom's end groups: Cl₃; the atom's bonds to the solid: 1; the earlier steps: 2 × HCl; the kind of bond: one to the solid)", "what_changes": "the surface and its site", "here": "α-cristobalite SiO₂(101) with 4.9 single silanols per nm²; site 1; (*O)SiCl₃; bond to *O (a back bond)"}, {"series": "A molecule breaks one of a surface atom's bonds (the etchant: HCl; the proton's relay: H₂O; the surface: α-cristobalite SiO₂(101) with 4.9 single silanols per nm²; the site: 1; the atom's end groups at first: Cl; the kind of bond: one to the solid; the earlier steps' gas: HCl)", "what_changes": "the number of earlier steps on that atom", "here": "2, (*O)SiCl₃, bond to *O (a back bond)"}, {"series": "A molecule breaks one of a surface atom's bonds (the etchant: HX; the proton's relay: H₂O; the surface: α-cristobalite SiO₂(101) with 4.9 single silanols per nm²; the site: 1; the bond: to *O (a back bond); the atom's end groups: X₃; the atom's bonds to the solid: 1; the earlier steps: 2 × HX)", "what_changes": "the halogen X", "here": "Cl"}], "method": {"slab": "The slab was cut from the bulk crystal, with two sheets of tetrahedra. Its lowest layers are held at the bulk's places, and their cut bonds are capped with H. Its top was annealed with the learned potential PET-MAD-S 1.6, and r²SCAN+rVV10 then chose among several forms. For this record DFT relaxed all but the 40 held atoms of the slab's 115 (Si₃₂H₁₇O₆₃Cl₃), in a periodic cell of 12.86 by 12.86 Å at 99° (1.63 nm²) that is 25 Å high. The cell's sides and the held atoms' places were set beforehand, with our DFT code, another plane-wave PAW code.", "dft": "Plane-wave PAW DFT in VASP 6.6.1, with a cutoff of 500 eV, the Γ point alone, Gaussian smearing of 0.01 eV and a dipole correction. Each gas is one molecule in a box, at the same cutoff. The PAW datasets are VASP's Cl_h, H_GW, O_GW_new and Si, whose projectors are applied in real space on slabs. Structures were converged on r²SCAN+rVV10's own forces, to 0.03 eV/Å unless a doubt says otherwise, by our optimiser, in which a learned potential only chooses the next point. Each energy is then a single point from a fresh start, with its total moment held at a whole number. Where a closed shell on a slab had orbitals that polarise easily, or a narrow gap, a start with opposed moments was tried too, and a triplet if that won, if the gap was narrow or, in r²SCAN+rVV10, if one atom had filled and empty levels close together. A molecule with a small gap was tried at other total moments. Other methods began from r²SCAN+rVV10's moments, and on a slab kept an open shell's total. The lowest state is given, and that search can miss a lower one. The values in HSE06-D3(BJ), rev-vdW-DF2 and RPBE are such single points on r²SCAN+rVV10's structures, and not those methods' own minima or saddles. RPBE has no dispersion term, so can put a state that dispersion binds, as it does a large adsorbed molecule, far too high. Short launches in RPBE start each run, seed its spins, and print the charges of r²SCAN+rVV10's orbitals, which they then hold still. Their energies and forces, of which VASP can warn, aren't used. HSE06's exact exchange is on VASP's coarser grid (PRECFOCK = Fast), which by an estimate puts about 1% of such cases off by 0.02 to 0.05 eV, or over 10% of a small value.", "search": "Paths were searched with the potential PET-MAD (PET-MAD-S 1.6, learned from r²SCAN without spin), with D3(BJ) added. From 1 choice of reacting atoms it relaxed 179 poses with the bonds half made, tried to climb from 26 of them to saddles, and drove the bonds from 16 other starts, and found 33 paths, repeats included. 8 of the lowest paths were then tried in DFT. The record gives one that runs downhill from the gas if there is one, and otherwise the lowest, preferring those without side reactions. Each saddle has a negative curvature in DFT, and was followed down on both sides. A lower path, or another reaction altogether, may exist. Any barrier between the gas and the path's start wasn't searched for in DFT. Beside those counts, a second search from 40 new starts, with another learned potential, offered DFT two further paths. The lowest product was also sought by a second search, from new starts. Adsorbed forms were then sought again, by 236 relaxations on PET-MAD, this time also keeping those in which a proton passes to a base. DFT relaxed 3 of the new forms, which gave the adsorbed complex.", "clusters": "A value “on a cluster” is the slab's in HSE06-D3(BJ), plus the named method's less HSE06-D3(BJ)'s on H14Cl4O4Si4, which is cut from each structure around the reacting atoms, with H on its 9 cut bonds. A gas is its own cluster. Those runs are PySCF's, all-electron and scalar-relativistic (X2C), with density fitting and no counterpoise correction. The functionals are in x2c-TZVPPall with added diffuse functions, and the VV10 and rVV10 terms are evaluated on densities that were converged without them. Whatever the cluster leaves out, such as most of a molecule's binding by dispersion, stays the hybrid's. As a test of the cut, the change from r²SCAN+rVV10 to HSE06-D3(BJ) in the reaction energy differs by 0.11 eV between cluster and slab, or 20% of that value. In six steps of deposition, ωB97M-V's values on a cluster lay a mean 0.07 eV (6%) from its values on the whole slab in our DFT code, mostly binding more, and 0.19 eV (25%) for one adsorption.", "zero_point_terms": "They are harmonic, from the vibrations of 11 atoms at and around the reacting bonds, with all the others held. DFT's are from central differences of 0.03 Å, which soften the turning of an X–H, so that a free H₂'s or HF's reads up to about 200i cm⁻¹. "}, "known_errors": ["Where 17 saddles from the same search were set against experiments, mostly for small molecules on silicon and metals, r²SCAN+rVV10's energy from the gas was off by 0.38 eV on average (70% of their mean size), and too low in 16. Against seven measured activation energies of eliminations from silanes, halodisilanes and germanes in the gas, r²SCAN+rVV10 with zero-point terms was off by 0.18 eV on average (8%), and missed our mark on the changes between like reactions (0.28 eV off, or about 100% of their mean size). On those molecules ωB97M-V (7%) and CCSD(T) (5%) met our marks. The highest step of one atom's removal didn't predict the measured activation energies of eight whole etches of Si and SiO₂, and missed our mark. Three of those, all by halogens or their atoms, had a stage for which no path to a stable product was found, and the other five were off by 0.8 eV on average (about 80%). These checks, and any counts of repeated searches, are from calculations in our DFT code, another code. The quickest 26 of 28 steps that were searched afresh in both codes had the same sort of outcome, though in one a search found only a part of the path. Their r²SCAN+rVV10 barriers and other energies differed by a mean 0.018 eV (under 2%), and by at most 0.05 eV but for two reaction energies (0.13 and 0.28 eV), whose searches probably found different products. The other 2 weren't compared.", "In a random 44 steps with a whole barrier, a harder search from another seed moved that by a mean 0.04 eV (3%), and lowered no highest saddle by over 0.05 eV, but in two it found only a barrier 0.3 or 0.5 eV (5 or 48%) higher. Of eight with a partial or stray path, it lowered one by 1.05 eV (75% of those barriers' mean). Of 11 with no barrier, it gave a saddle in one. ", "Energies are electronic ones, extrapolated to no smearing, with no zero-point, thermal or entropy terms and no spin–orbit coupling. They hold for this slab and coverage, and the slab's size wasn't varied for this case.", "A lower adsorbed form may still lie nearby. ", "A surface that earlier steps prepared may not be in its lowest form. "], "doubts": ["Some of these results are doubtful; see the notes after them."], "reacting_bonds": {"mechanism_searched": "The reacting Si atom gains Cl, and the O atom from which it parts gains H. The proton goes by way of H₂O, which takes it and gives up one of its own.", "site_and_mechanism": "by a relay", "bonds_to_form": ["Si81–Cl116", "O118–H117", "O85–H119"], "bonds_to_break": ["Cl116–H117", "O118–H119", "Si81–O85"]}, "outcome": "Two saddles were found on the path.", "values": [{"quantity": "barrier, for a later part of the step", "definition": "The energy of saddle 2 less that of the adsorbed complex. It's the path's largest rise from a minimum to a later saddle. The path itself starts 1.33 eV above the latter, and no barrier between those two was calculated. Each method takes its own largest such value, among the sound states that it calculated, so in RPBE it's from the adsorbed complex to saddle 1.", "eV": {"r²SCAN+rVV10": 2.12, "HSE06-D3(BJ)": 2.12, "rev-vdW-DF2": 2.0, "RPBE": 2.36, "ωB97M-V on a cluster": 1.99}}, {"quantity": "saddle's energy from the gas, for a later part of the step", "definition": "The energy of saddle 2 less that of the reactants apart. It's negative where the saddle lies below the gas's level. Each method takes its own largest such value, among the sound states that it calculated, so in RPBE it's from the reactants apart to saddle 1.", "eV": {"r²SCAN+rVV10": 0.71, "HSE06-D3(BJ)": 0.8, "rev-vdW-DF2": 0.7, "RPBE": 2.05, "ωB97M-V on a cluster": 0.82}}, {"quantity": "reverse barrier, for a part of the step", "definition": "The energy of saddle 2 less that of the path's end. It's the largest such rise on the way back from the path's end. Each method takes its own largest such value, among the sound states that it calculated, so in RPBE it's from the path's end to saddle 1.", "eV": {"r²SCAN+rVV10": 1.3, "HSE06-D3(BJ)": 1.33, "rev-vdW-DF2": 1.27, "RPBE": 2.38, "ωB97M-V on a cluster": 1.29}}, {"quantity": "largest rise, for a part of the step", "definition": "Each method's own largest rise from one state to a later one, between the reactants and the products, among the states that it calculated. In r²SCAN+rVV10 it's from the adsorbed complex to saddle 2.", "eV": {"r²SCAN+rVV10": 2.12, "HSE06-D3(BJ)": 2.12, "rev-vdW-DF2": 2.0, "RPBE": 2.36, "ωB97M-V on a cluster": 1.99}}, {"quantity": "adsorption energy", "definition": "The energy of the adsorbed complex less that of the reactants apart. It's negative where the gas binds, and includes a proton's move to a base. Only places near the reacting sites were searched.", "eV": {"r²SCAN+rVV10": -1.42, "HSE06-D3(BJ)": -1.32, "rev-vdW-DF2": -1.3, "RPBE": -0.31, "ωB97M-V on a cluster": -1.17}}, {"quantity": "reaction energy", "definition": "The energy of the products apart less that of the reactants apart. It's negative where the step releases energy. The surface after was relaxed from this path's end, and may not be in its lowest form.", "eV": {"r²SCAN+rVV10": 0.54, "HSE06-D3(BJ)": 0.61, "rev-vdW-DF2": 0.48, "RPBE": -0.2, "ωB97M-V on a cluster": 0.66}}, {"quantity": "reaction energy to the lowest product found", "definition": "The same equation's energy, to the lowest product of a separate search over sites and conformers, which a learned potential proposed and DFT relaxed. No path to that product was calculated. This case's series take this value. Its route or site: by a relay. In it O85 is bonded to H119 and Si61; H119 is bonded to O85.", "eV": {"r²SCAN+rVV10": 0.45, "HSE06-D3(BJ)": 0.52, "rev-vdW-DF2": 0.4, "RPBE": -0.27}, "agreement": "The slab's 3 methods with dispersion agree on the sign, and span 0.12 eV, or 27% of r²SCAN+rVV10's value. RPBE, without dispersion, has the opposite sign to r²SCAN+rVV10."}, {"quantity": "reaction energy before anything leaves", "definition": "The energy of the path's end less that of the reactants apart.", "eV": {"r²SCAN+rVV10": -0.59, "HSE06-D3(BJ)": -0.53, "rev-vdW-DF2": -0.56, "RPBE": -0.32, "ωB97M-V on a cluster": -0.46}}, {"quantity": "desorption energy of what leaves", "definition": "The energy of the products apart less that of the path's end. It includes the surface's relaxation afterwards, and no barrier to it was searched for.", "eV": {"r²SCAN+rVV10": 1.13, "HSE06-D3(BJ)": 1.14, "rev-vdW-DF2": 1.04, "RPBE": 0.12, "ωB97M-V on a cluster": 1.13}}], "notes": ["In the adsorbed complex a proton is already shared or has passed to a base, and no other bond has changed. That is the lowest state found before the highest saddle.", "Where two minima follow each other on the path, the saddle between them wasn't located. They can differ in conformation or in bonding.", "No rate is given, since the barrier or the vibrations that were calculated don't support one."], "states": {"about": "All of these are r²SCAN+rVV10's, unless a key names another method. An atom's number is its place in the cell, and a bonded neighbour is any atom within about 1.3 times the sum of the covalent radii, which at a saddle can be a mere contact. Energies count from the surface before the step, with any arriving gas far away. An imaginary wavenumber is from DFT's curvature along a direction that the optimiser's model gave, so its size is roughly a lower limit. Stiff vibrations are the harmonic ones above 1300 cm⁻¹, of the atoms around the reacting bonds alone. A slab's gap and edges are those of the whole thin slab at its k-points, surface states and underside included, so they aren't the material's own. Where a molecule has no bound empty level, its LUMO is a state of its box. The dipole is the whole cell's, and is positive where its positive end is on top. Bader's charges are from VASP's smooth valence density, in basins that critic2 found, and in tests lay up to 0.23 e from those of our DFT code (about 6% of Si's, and 10% of H's). ", "in_order": [{"state": "the surface before the step", "is": "a minimum", "lengths_Å": {"Si81–O85": 1.61}, "bonded_neighbours_Å": {"Si81": "O85 1.61, Cl114 2.02, Cl111 2.02, Cl112 2.03", "O85": "Si81 1.61, Si61 1.62"}, "bader_charges_e": {"Si81": 3.0, "O85": -1.62}, "gap_eV": {"r²SCAN+rVV10": 6.62, "HSE06-D3(BJ)": 7.49}, "band_edges_from_the_vacuum_eV": {"r²SCAN+rVV10": {"highest_filled": -8.18, "lowest_empty": -1.56}, "HSE06-D3(BJ)": {"highest_filled": -8.91, "lowest_empty": -1.42}}, "dipole_e_Å": -0.1, "angles_deg": {"Si81–O85–Si61": 142}}, {"state": "the first arriving gas", "is": "a molecule of HCl", "lengths_Å": {"Cl116–H117": 1.28}, "stiff_vibrations_per_cm": [2979], "bonded_neighbours_Å": {"Cl116": "H117 1.28", "H117": "Cl116 1.28"}, "bader_charges_e": {"Cl116": -0.3, "H117": 0.3}, "homo_lumo_gap_eV": {"r²SCAN+rVV10": 7.79, "HSE06-D3(BJ)": 8.3}}, {"state": "the second arriving gas", "is": "a molecule of H₂O", "lengths_Å": {"O118–H119": 0.96}, "stiff_vibrations_per_cm": [1629, 3778, 3882], "bonded_neighbours_Å": {"O118": "H119 0.96, H120 0.96", "H119": "O118 0.96"}, "bader_charges_e": {"O118": -1.25, "H119": 0.62}, "homo_lumo_gap_eV": {"r²SCAN+rVV10": 7.19, "HSE06-D3(BJ)": 7.95}}, {"state": "the adsorbed complex", "is": "a minimum off the path, the lowest that was found before the step's heavy atoms react, which may lie at another site", "energy_eV": -1.42, "lengths_Å": {"O118–H117": 2.71, "Cl116–H117": 1.91, "O118–H119": 1.02, "H117–O107": 1.02, "O118–H110": 1.05}, "stiff_vibrations_per_cm": [1603, 2650, 2874, 3108], "bonded_neighbours_Å": {"O107": "H117 1.02, Si84 1.64", "H110": "O118 1.05", "Cl116": "none", "H117": "O107 1.02", "O118": "H120 1.00, H119 1.02, H110 1.05", "H119": "O118 1.02"}, "bader_charges_e": {"O107": -1.47, "H110": 0.7, "Cl116": -0.72, "H117": 0.65, "O118": -1.34, "H119": 0.7, "sum over the atoms from the gas": 0.0}, "gap_eV": {"r²SCAN+rVV10": 5.41, "HSE06-D3(BJ)": 6.22}, "dipole_e_Å": -0.49, "other_bonds_since_the_reactants": "O107–H117 and H110–O118 formed, and O107–H110 parted"}, {"state": "the path's start", "is": "a minimum", "energy_eV": -0.08, "lengths_Å": {"Si81–Cl116": 5.07, "O118–H117": 1.17, "O85–H119": 2.77, "Cl116–H117": 1.6, "O118–H119": 0.97, "Si81–O85": 1.68}, "other_bonds_since_the_reactants": "O78–Si81 formed"}, {"state": "saddle 1", "is": "a saddle", "energy_eV": 0.63, "lengths_Å": {"Si81–Cl116": 2.89, "O118–H117": 1.4, "O85–H119": 2.5, "Cl116–H117": 1.41, "O118–H119": 0.97, "Si81–O85": 1.7}, "angles_deg": {"H117–Cl116–Si81": 90, "O85–Si81–Cl116": 89, "Cl116–H117–O118": 174, "H119–O118–H117": 102, "O118–H119–O85": 126, "Si81–O85–H119": 107}, "stiff_vibrations_per_cm": [1448, 1644, 3524, 3707], "bonded_neighbours_Å": {"Si81": "O85 1.70, O78 1.80, Cl111 2.10, Cl112 2.12, Cl114 2.26", "O85": "Si61 1.60, Si81 1.70", "Cl116": "H117 1.41", "H117": "Cl116 1.41", "O118": "H119 0.97, H120 0.98", "H119": "O118 0.97"}, "bader_charges_e": {"Si81": 2.99, "O85": -1.62, "Cl116": -0.53, "H117": 0.48, "O118": -1.27, "H119": 0.66}, "gap_eV": {"r²SCAN+rVV10": 5.01, "HSE06-D3(BJ)": 5.92}, "dipole_e_Å": -0.72, "other_bonds_since_the_reactants": "O78–Si81 formed"}, {"state": "intermediate 1", "is": "a minimum", "energy_eV": 0.45, "lengths_Å": {"Si81–Cl116": 2.27, "O118–H117": 1.06, "O85–H119": 2.45, "Cl116–H117": 1.76, "O118–H119": 0.98, "Si81–O85": 1.71}, "other_bonds_since_the_reactants": "O78–Si81 formed"}, {"state": "intermediate 2", "is": "a minimum", "energy_eV": 0.65, "lengths_Å": {"Si81–Cl116": 2.18, "O118–H117": 0.98, "O85–H119": 1.09, "Cl116–H117": 2.23, "O118–H119": 1.4, "Si81–O85": 1.98}, "other_bonds_since_the_reactants": "O78–Si81 formed"}, {"state": "saddle 2", "is": "a saddle", "energy_eV": 0.71, "lengths_Å": {"Si81–Cl116": 2.13, "O118–H117": 0.97, "O85–H119": 1.01, "Cl116–H117": 2.39, "O118–H119": 1.62, "Si81–O85": 2.57}, "angles_deg": {"H117–Cl116–Si81": 104, "O85–Si81–Cl116": 88, "Cl116–H117–O118": 137, "H119–O118–H117": 100, "O118–H119–O85": 172, "Si81–O85–H119": 99}, "stiff_vibrations_per_cm": [1337, 1638, 2893, 3615, 3724], "bonded_neighbours_Å": {"Si81": "Cl111 2.07, Cl112 2.09, Cl114 2.11, Cl116 2.13, O78 2.12", "O85": "H119 1.01, Si61 1.63", "Cl116": "Si81 2.13", "H117": "O118 0.97", "O118": "H117 0.97, H120 0.97", "H119": "O85 1.01"}, "bader_charges_e": {"Si81": 2.87, "O85": -1.51, "Cl116": -0.73, "H117": 0.65, "O118": -1.3, "H119": 0.7}, "gap_eV": {"r²SCAN+rVV10": 4.85, "HSE06-D3(BJ)": 5.77}, "dipole_e_Å": -0.16, "other_bonds_since_the_reactants": "O78–Si81 formed"}, {"state": "the path's end", "is": "a minimum", "energy_eV": -0.59, "lengths_Å": {"Si81–Cl116": 2.02, "O118–H117": 0.96, "O85–H119": 0.99, "Cl116–H117": 4.12, "O118–H119": 1.76, "Si81–O85": 4.02}, "stiff_vibrations_per_cm": [1644, 3298, 3648, 3809], "bonded_neighbours_Å": {"Si81": "Cl111 2.01, Cl116 2.02, Cl112 2.03, Cl114 2.03", "O85": "H119 0.99, Si61 1.63", "Cl116": "Si81 2.02", "H117": "O118 0.96", "O118": "H117 0.96, H120 0.97", "H119": "O85 0.99"}, "bader_charges_e": {"Si81": 2.9, "O85": -1.5, "Cl116": -0.72, "H117": 0.65, "O118": -1.31, "H119": 0.69}, "gap_eV": {"r²SCAN+rVV10": 6.2, "HSE06-D3(BJ)": 7.26}, "dipole_e_Å": 0.23}, {"state": "the surface after the step", "is": "a minimum", "lengths_Å": {"O85–H119": 0.96}, "stiff_vibrations_per_cm": [3823], "bonded_neighbours_Å": {"O85": "H119 0.96, Si61 1.65", "H119": "O85 0.96"}, "bader_charges_e": {"O85": -1.47, "H119": 0.69}, "gap_eV": {"r²SCAN+rVV10": 6.48, "HSE06-D3(BJ)": 7.49}, "band_edges_from_the_vacuum_eV": {"r²SCAN+rVV10": {"highest_filled": -7.94, "lowest_empty": -1.46}, "HSE06-D3(BJ)": {"highest_filled": -8.87, "lowest_empty": -1.38}}, "dipole_e_Å": 0.1}, {"state": "the first leaving gas", "is": "a molecule of H₂O", "lengths_Å": {"O118–H117": 0.96}, "stiff_vibrations_per_cm": [1636, 3787, 3891], "bonded_neighbours_Å": {"H117": "O118 0.96", "O118": "H120 0.96, H117 0.96"}, "bader_charges_e": {"H117": 0.63, "O118": -1.25}, "homo_lumo_gap_eV": {"r²SCAN+rVV10": 7.19, "HSE06-D3(BJ)": 7.96}}, {"state": "the second leaving gas", "is": "a molecule of SiCl₄", "lengths_Å": {"Si81–Cl116": 2.02}, "bonded_neighbours_Å": {"Si81": "Cl111 2.02, Cl116 2.02, Cl112 2.02, Cl114 2.02", "Cl116": "Si81 2.02"}, "bader_charges_e": {"Si81": 2.9, "Cl116": -0.73}, "homo_lumo_gap_eV": {"r²SCAN+rVV10": 7.12, "HSE06-D3(BJ)": 7.91}}]}, "structures": {"about": "Positions in Å of the reacting groups and the atoms that hold them, with the vacuum along +z. The minima and saddles are r²SCAN+rVV10's. The slab is periodic in its plane, so two bonded atoms may be printed a cell apart.", "the path's start": "Si61 7.36 14.24 11.90; O78 4.02 12.91 12.39; Si81 4.94 13.36 13.86; O85 6.28 13.62 12.89; Cl111 4.97 15.22 14.74; Cl112 5.88 11.80 14.87; Cl114 3.05 12.91 15.02; Cl116 8.11 16.67 16.02; H117 8.24 15.10 15.76; O118 8.50 13.97 15.59; H119 7.77 13.45 15.21; H120 9.27 13.99 14.96", "saddle 1": "Si61 7.35 14.13 11.93; O78 4.04 12.97 12.35; Si81 4.97 13.20 13.88; O85 6.40 13.41 13.01; Cl111 4.77 15.24 14.35; Cl112 5.35 11.14 14.22; Cl114 3.14 12.92 15.18; Cl116 6.51 13.38 16.32; H117 7.58 12.73 15.67; O118 8.59 12.13 14.91; H119 8.14 11.96 14.07; H120 9.26 12.82 14.71", "saddle 2": "Si61 7.49 14.06 11.84; O78 3.94 12.95 12.50; Si81 4.64 12.99 14.50; O85 6.71 13.20 12.98; Cl111 4.67 15.05 14.27; Cl112 4.93 10.95 14.17; Cl114 2.78 12.86 15.48; Cl116 5.95 13.04 16.18; H117 7.97 12.05 15.37; O118 8.47 12.04 14.54; H119 7.37 12.67 13.54; H120 9.17 12.70 14.65", "the path's end": "Si61 7.39 14.08 11.81; O78 3.46 13.32 12.56; Si81 4.36 13.03 16.29; O85 6.31 13.34 12.78; Cl111 4.79 14.77 15.37; Cl112 4.79 11.44 15.10; Cl114 2.37 12.97 16.69; Cl116 5.40 12.88 18.01; H117 8.10 12.02 15.01; O118 7.86 12.96 14.98; H119 6.70 13.15 13.66; H120 8.69 13.42 14.81"}, "notes_on_the_results": {"doubts": ["O118–H119 parted between intermediate 1 and intermediate 2, where no saddle was located, so the saddles given are those of other parts of the step.", "The path's start lies 1.33 eV above the adsorbed complex. No path up to it was converged, so a higher saddle may lie there.", "At the path's start Cl116–H117 parted already. No saddle was located for that, and one may lie higher.", "By the adsorbed complex, O107–H110 parted too. The equation doesn't show that, and the energies include it.", "By the path's start Si81, Cl111 and Cl114 have already moved by over 1 Å, with O78–Si81 formed. No saddle was located for that, and one may lie higher."]}, "run_times": ["search for the lowest product with the learned potential PET-MAD and D3(BJ), 4 runs (113 to 120 atoms): 313 to 752 s each on 16 vCPUs (AMD EPYC, Intel Xeon).", "relaxations with the learned potential PET-MAD and D3(BJ) (115 atoms): 451 s on 8 vCPUs (AMD EPYC).", "search for the step's paths with the learned potential PET-MAD and D3(BJ) (120 atoms): 7,402 s on 16 vCPUs (AMD EPYC).", "starts for a second search with the learned potential PET-MAD and D3(BJ) (120 atoms): 496 s on 8 vCPUs (AMD EPYC).", "searches for saddles and their ends with a learned potential, and not DFT (120 atoms): 294 s on one shared H100.", "single points on a second search's paths with the learned potential PET-MAD and D3(BJ) (120 atoms): 278 s on 4 vCPUs (Intel Xeon).", "first guesses at the step's saddles with the learned potential PET-MAD and D3(BJ) (117 atoms): 486 s on 16 vCPUs (AMD EPYC).", "relaxations with a learned potential, and not DFT (112 atoms): 42 s on one shared H100.", "checks of the proposed structures with the learned potential PET-MAD and D3(BJ) (117 atoms): 42 s on 8 vCPUs (AMD EPYC).", "search for adsorbed complexes with the learned potential PET-MAD and D3(BJ), 2 runs (120 atoms): 1,010 to 1,069 s each on 16 vCPUs (AMD EPYC).", "single points of a molecule or a capped cluster in HSE06-D3(BJ), ωB97M-V, r²SCAN+rVV10, in a triple-zeta basis, in PySCF, 5 runs (21 to 26 atoms): 192 to 288 s each on 16 vCPUs (Intel Xeon).", "single points of a molecule or a capped cluster in HSE06-D3(BJ), ωB97M-V, r²SCAN+rVV10, in a triple-zeta basis, in PySCF, 5 runs (2 to 18 atoms): 6 to 100 s each on 8 vCPUs (AMD EPYC)."]}